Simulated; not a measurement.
{"formula": "C9H6N2O3", "space_group": "P2_1/c", "property": "effective masses", "method": {"name": "r²SCAN+rVV10 without spin–orbit coupling or phonons, as the bare bands' conductivity masses, averaged over each edge's carriers at 300 K", "program": "The DFT code and BoltzTraP2 26.3.1"}, "notes": ["A carrier's mass is the harmonic mean over directions.", "The distance to the next band is the least at one k-point, among the states within 0.1 eV of the edge.", "A density-of-states mass gives the effective density of states at 300 K, and can lie under the conductivity mass where a band isn't parabolic.", "Values are capped at 50 mₑ. A heavier mass is only rough, and the interpolation's noise can make it far too light.", "Coordinates of k are in the reciprocal axes of the conventional cell.", "The remaining notes are on the crystal's structure and ground state.", "In a crystal of molecules, the gap in r²SCAN+rVV10 was typically 35 to 45% narrower than by G₀W₀ in our tests."], "values": {"electron_mass_mₑ": 22, "electron_masses_by_direction_mₑ": {"at 17° from the normal to the bc plane": 12, "along b": 23, "at 17° from c": "over 50"}, "electron_density_of_states_mass_mₑ": 11, "effective_density_of_conduction_states_at_300_K_per_cm3": 9e+20, "conduction_bottom_at": "zone-boundary point k = (0.5, 0, 0)", "distance_to_the_next_conduction_band_eV": 0.0, "hole_mass_mₑ": 9.3, "hole_masses_by_direction_mₑ": {"along a": 3.8, "along b": 24, "normal to the ab plane": "over 50"}, "hole_density_of_states_mass_mₑ": 9.5, "effective_density_of_valence_states_at_300_K_per_cm3": 7.3e+20, "valence_top_at": "Γ", "distance_to_the_next_valence_band_eV": 0.0}, "structure": {"cell": {"a": 7.829, "b": 8.707, "c": 13.123, "beta": 121.64}, "sites": [["C", "4e", 0.0047, 0.0685, 0.138], ["C", "4e", 0.0688, 0.7005, 0.4317], ["C", "4e", 0.2487, 0.6981, 0.5385], ["C", "4e", 0.2779, 0.0735, 0.0047], ["C", "4e", 0.3421, 0.5842, 0.2857], ["C", "4e", 0.3586, 0.56, 0.577], ["C", "4e", 0.3887, 0.2104, 0.0421], ["C", "4e", 0.4239, 0.7168, 0.3562], ["C", "4e", 0.4495, 0.0503, 0.8175], ["H", "4e", 0.0166, 0.1944, 0.6019], ["H", "4e", 0.1412, 0.0647, 0.2251], ["H", "4e", 0.1924, 0.5909, 0.2069], ["H", "4e", 0.311, 0.6989, 0.091], ["H", "4e", 0.338, 0.6775, 0.8311], ["H", "4e", 0.3873, 0.1532, 0.764], ["O", "4e", 0.0306, 0.1848, 0.829], ["O", "4e", 0.2046, 0.0666, 0.4977], ["O", "4e", 0.3718, 0.1057, 0.4106], ["N", "4e", 0.0961, 0.0651, 0.8963], ["N", "4e", 0.3101, 0.1447, 0.4751]], "relaxed_in": "r²SCAN+rVV10", "starting_structure": "a measured one from the Crystallography Open Database"}, "ground_state": {"method": "r²SCAN+rVV10", "program": "dft", "energy_above_hull_meV_per_atom": 487, "magnetic_order": "none"}, "notes_on_the_results": {"notes": ["Electrons, whose edge lies at the zone-boundary point k = (0.5, 0, 0): 12.5 mₑ at 17° from the normal to the bc plane, 23.0 along b and 87 at 17° from c, with a harmonic mean of 22.3. Their density-of-states mass, with all bands and valleys, is 10.9 mₑ. At the edge's own wavevector, the next band lies 0.09 eV higher. Among the states within 0.1 eV of the edge, that vertical distance falls to zero.", "Holes, whose edge lies at Γ: 3.76 mₑ along a, 24.2 along b and 71 normal to the ab plane, with a harmonic mean of 9.34. Their density-of-states mass, with all bands and valleys, is 9.48 mₑ. At the edge's own wavevector, the next band lies 0.04 eV lower. Among the states within 0.1 eV of the edge, that vertical distance falls to zero."], "on_the_method": {"known_error": "We have no test on crystals of molecules or on bands as narrow as its electrons' and holes', whose masses depend strongly on the functional, and whose real carriers often hop as small polarons."}}, "run_times": {"this_property": ["r²SCAN+rVV10 single point with band energies, 5 runs (80 atoms, 12 k-points): from 18 s (bands at 26 k-points) to 1.9 min (bands at 320 k-points) on 16 vCPUs (Intel Xeon), summing to 5.8 min.", "BoltzTraP2, band interpolation and Boltzmann transport (80 atoms, 11 bands, 306 irreducible k-points): 4 s on 4 vCPUs (Intel Xeon).", "Together these used 94 vCPU-minutes."]}}